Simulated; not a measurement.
{"material": "amorphous SiO₂/largely crystalline HfO₂ with an oxide layer of 75% Sr and 25% B", "family": "dipole layers between amorphous silica and largely crystalline hafnia", "design": {"dopant": "B", "codopant": "Sr", "share": 75}, "added_cations_1e14_per_cm2": {"B": 1.81, "Sr": 5.44}, "method": "Learned potentials made this structure. NEP89 quenched the two films, and PET-MAD relaxed them, and then, with every mass set to 25 u, melted the middle of the stack at 5000 K, held it at 3200 K for 4.5 ps, cooled it to 1400 K in 9 ps and then to 100 K, and relaxed it. r²SCAN at 500 eV (PAW, Γ point, dipole correction) then relaxed it for up to 12 steps, towards 0.12 eV/Å. Atoms tagged 0 stayed where the potentials put them, and those tagged 2 moved as one body. The undoped stacks' and crystalline oxides' values were calculated beforehand in the DFT code, with the same PAW files. A threshold shift is the vacuum step of a blank, which is the same stack with a layer of HfO₂, less this stack's.", "check_against_measurements": "This method missed its check: for six elements, differences between mean shifts were 0.32 V off, where 0.25 was allowed and predicting no change gives 0.44. That supports a large change's direction, and not its size. The other quantities are unchecked. No measured shift was compared for B. Measured with Sr alone, in other stacks: the most negative of five caps of unknown dose (Kirsch et al., Applied Physics Letters, 2008), whose shifts were 0.25 to 0.6 V in size (Sivasubramani et al., VLSI Symposium 2007).", "limits": "There is no silicon channel, gate metal or fixed charge, and the layer was put at the interface by hand. The potentials have no explicit long-range electrostatics. PET-MAD's energies favour large dipoles more than r²SCAN's do, so it probably exaggerates differences between layers. The slab's free faces can set its gap. The melt's height is fixed by an assumed volume for each oxide, which the added thickness mostly repeats.", "note": "This is one small glass. Its step scatters from glass to glass by 0.6 to 1.2 V, depending on the layer, so only the mean of many is a prediction. A state's shares are as the DFT code divides it among the atoms, and another division would give other shares.", "zero_of_the_shifts": "The blank only adds HfO₂ to HfO₂, which should shift nothing, yet its vacuum step lies 0.26 ± 0.05 V from that of the stack with no layer, for an unknown cause. So the zero of these shifts is unsure by about that much, and those from the blank were mostly more negative than the measured ones.", "threshold_shift_of_all_cells_V": {"mean": -0.932, "standard_error": 0.089, "cells": 127, "mean_from_the_stack_with_no_layer": -0.661}, "r2SCAN": {"vacuum_step_hafnia_less_silica_eV": -0.627, "slab_gap_eV": 3.888, "highest_filled_state_shares": {"O": 0.93, "Si": 0.0, "Hf": 0.01, "Sr": 0.04, "B": 0.01}, "lowest_empty_state_shares": {"O": 0.41, "Si": 0.01, "Hf": 0.57, "Sr": 0.01, "B": 0.0}, "threshold_shift_V": -0.966, "largest_force_left_eV_per_angstrom": 0.351, "dopants": {"B": {"effective_coordination_number": 2.92, "oxygen_bond_angstrom": 1.372, "share_of_its_oxygens_on_Si": 0.0, "share_of_its_oxygens_on_Hf": 0.5}, "Sr": {"effective_coordination_number": 4.92, "oxygen_bond_angstrom": 2.485, "share_of_its_oxygens_on_Si": 0.42, "share_of_its_oxygens_on_Hf": 0.5}}, "Si_O_Si_bridges": 45, "oxygens_on_one_Si": 6, "O_O_bonds": 0}, "structure_from_the_learned_potentials": {"cell_angstrom": [10.5, 10.5, 29.0], "elements": "O O O Si O O Si O O Si Si Si O O Si Si O Si O Si O Si Si Si O O Si O Si O O O Si Si O O Si O O Si O O Si O O O O O O O O O O Si O Si Si O O Si O O O O O O O O Si O O O O O O O Hf Hf Hf Hf Hf Hf O Hf O Hf O O O O Hf O Hf O O O Hf O O Hf O O O O O O Hf Hf O O O O Hf Hf O O O O O O O O O O Hf O O O O O Hf Hf Hf Hf O Hf O Hf O O O O O Hf Sr Sr Sr O O O B Sr Sr B O Sr O O O O O", "tags": "10010000100000111011110111110010001010000100001011110011000110000111010121122221211111121222112222112211111121212121211121222121221122221212122111111111111111111", "positions_angstrom": [[0.648, 2.07, 11.734], [1.394, 6.51, 7.459], [8.62, 4.161, 5.201], [0.388, 6.508, 11.015], [8.257, 10.079, 8.741], [5.277, 7.773, 5.673], [3.845, 8.242, 6.241], [9.301, 0.424, 6.64], [1.375, 10.14, 12.752], [4.896, 7.31, 8.952], [1.675, 0.043, 8.827], [8.517, 4.153, 8.329], [9.757, 8.275, 7.373], [2.667, 0.768, 7.79], [8.444, 10.088, 10.376], [7.015, 2.372, 11.092], [5.69, 2.263, 12.043], [6.628, 7.547, 6.527], [4.109, 6.078, 9.791], [1.711, 0.936, 11.75], [4.104, 1.991, 9.936], [6.487, 7.904, 11.447], [4.367, 3.67, 6.244], [2.763, 5.835, 14.149], [9.92, 9.914, 11.039], [9.632, 5.632, 11.674], [8.128, 5.224, 11.156], [1.456, 4.888, 14.033], [2.022, 5.938, 6.076], [6.277, 7.185, 8.094], [7.752, 8.74, 10.898], [3.202, 4.806, 6.11], [3.911, 0.792, 6.779], [8.727, 9.536, 7.291], [6.514, 2.706, 9.576], [3.847, 7.892, 7.845], [0.029, 9.212, 12.412], [3.892, 2.138, 5.821], [4.679, 3.568, 7.833], [0.535, 7.675, 8.179], [0.061, 2.708, 6.37], [7.861, 3.67, 11.704], [7.195, 4.681, 5.872], [7.486, 8.92, 6.459], [1.434, 8.998, 8.423], [0.747, 5.16, 5.359], [6.993, 6.309, 11.504], [3.81, 9.864, 5.999], [10.453, 7.072, 9.565], [7.81, 0.962, 11.038], [2.451, 7.334, 14.727], [3.182, 1.481, 12.326], [7.202, 4.192, 7.41], [10.064, 4.243, 6.021], [5.323, 8.163, 10.282], [3.3, 5.527, 11.14], [5.148, 2.332, 8.762], [7.341, 6.294, 5.811], [0.371, 0.977, 8.626], [4.153, 2.457, 11.486], [2.127, 0.145, 10.36], [2.702, 7.331, 5.487], [9.688, 4.899, 7.472], [8.979, 2.593, 8.446], [5.714, 4.137, 5.394], [1.697, 5.584, 10.814], [3.759, 4.012, 11.463], [8.236, 5.061, 9.584], [9.943, 1.676, 7.494], [3.466, 6.285, 12.581], [5.21, 1.019, 7.775], [0.696, 7.767, 11.972], [10.028, 0.851, 23.799], [9.789, 2.133, 19.352], [1.607, 1.618, 18.563], [1.279, 3.244, 21.783], [3.032, 4.661, 22.264], [1.279, 1.998, 23.37], [8.285, 7.243, 23.374], [10.065, 5.867, 18.483], [6.531, 4.662, 22.263], [8.183, 3.436, 19.554], [8.33, 10.221, 18.509], [8.383, 8.499, 19.649], [8.499, 4.666, 18.072], [3.059, 0.202, 18.292], [4.292, 4.033, 17.85], [8.29, 8.492, 21.791], [6.8, 2.184, 18.822], [1.281, 5.772, 21.983], [10.032, 9.907, 22.277], [1.282, 8.493, 21.79], [1.117, 3.212, 19.648], [10.066, 7.187, 19.998], [10.035, 8.539, 23.753], [3.03, 8.541, 23.747], [8.28, 1.996, 23.369], [3.028, 3.294, 23.739], [1.235, 4.436, 18.059], [6.789, 7.091, 17.269], [10.029, 3.292, 23.744], [4.78, 0.523, 21.98], [10.215, 9.715, 20.105], [3.823, 4.945, 15.023], [4.65, 9.431, 18.164], [3.074, 7.018, 19.945], [4.871, 8.131, 19.677], [3.085, 5.683, 18.41], [4.782, 5.776, 21.975], [0.191, 2.361, 15.385], [6.528, 3.292, 23.734], [3.015, 4.24, 20.058], [3.028, 9.909, 22.273], [6.344, 0.176, 18.151], [3.035, 6.098, 23.792], [6.476, 4.396, 20.177], [8.282, 0.519, 21.984], [6.77, 9.002, 16.807], [8.547, 1.564, 14.734], [1.361, 6.907, 18.01], [3.03, 0.853, 23.795], [6.758, 7.286, 19.447], [1.278, 0.521, 21.986], [4.778, 3.249, 21.78], [6.53, 9.91, 22.272], [4.438, 1.33, 19.178], [6.532, 6.099, 23.791], [1.29, 9.545, 18.022], [8.286, 3.244, 21.782], [8.283, 5.772, 21.98], [10.226, 0.435, 18.346], [4.947, 3.186, 19.533], [4.779, 1.999, 23.364], [4.783, 7.245, 23.37], [10.031, 6.097, 23.796], [10.032, 4.659, 22.268], [10.071, 4.534, 20.146], [1.282, 7.244, 23.375], [5.712, 1.136, 16.447], [6.533, 8.541, 23.744], [2.939, 9.612, 20.134], [4.781, 8.498, 21.788], [6.528, 0.852, 23.793], [1.352, 8.258, 19.682], [0.572, 8.506, 15.727], [3.664, 8.857, 13.184], [10.136, 3.441, 13.299], [9.642, 9.06, 13.714], [9.905, 0.357, 16.374], [6.015, 8.452, 12.841], [4.608, 0.575, 15.761], [7.279, 9.935, 14.513], [5.863, 3.885, 15.758], [9.678, 1.458, 15.458], [4.769, 10.395, 14.644], [2.242, 3.197, 15.919], [3.351, 0.825, 16.369], [6.908, 5.902, 15.829], [6.442, 9.686, 20.122], [4.75, 6.756, 18.008], [8.858, 7.409, 17.796]]}, "structure_after_r2SCAN": {"cell_angstrom": [10.5, 10.5, 29.0], "elements": "O O O Si O O Si O O Si Si Si O O Si Si O Si O Si O Si Si Si O O Si O Si O O O Si Si O O Si O O Si O O Si O O O O O O O O O O Si O Si Si O O Si O O O O O O O O Si O O O O O O O Hf Hf Hf Hf Hf Hf O Hf O Hf O O O O Hf O Hf O O O Hf O O Hf O O O O O O Hf Hf O O O O Hf Hf O O O O O O O O O O Hf O O O O O Hf Hf Hf Hf O Hf O Hf O O O O O Hf Sr Sr Sr O O O B Sr Sr B O Sr O O O O O", "tags": "10010000100000111011110111110010001010000100001011110011000110000111010121122221211111121222112222112211111121212121211121222121221122221212122111111111111111111", "positions_angstrom": [[0.653, 2.194, 11.628], [1.394, 6.51, 7.459], [8.62, 4.161, 5.201], [0.428, 6.542, 10.98], [8.257, 10.079, 8.741], [5.277, 7.773, 5.673], [3.845, 8.242, 6.241], [9.301, 0.424, 6.64], [1.308, 10.255, 12.697], [4.896, 7.31, 8.952], [1.675, 0.043, 8.827], [8.517, 4.153, 8.329], [9.757, 8.275, 7.373], [2.667, 0.768, 7.79], [8.445, 10.122, 10.353], [7.031, 2.414, 11.085], [5.7, 2.326, 12.027], [6.628, 7.547, 6.527], [4.134, 6.073, 9.774], [1.678, 1.032, 11.697], [4.104, 2.008, 9.937], [6.481, 7.927, 11.434], [4.367, 3.67, 6.244], [2.751, 6.143, 14.057], [9.953, 9.951, 10.9], [9.645, 5.709, 11.648], [8.14, 5.282, 11.13], [1.612, 5.035, 13.837], [2.022, 5.938, 6.076], [6.277, 7.185, 8.094], [7.736, 8.804, 10.914], [3.202, 4.806, 6.11], [3.911, 0.792, 6.779], [8.727, 9.536, 7.291], [6.521, 2.712, 9.564], [3.847, 7.892, 7.845], [0.054, 9.254, 12.266], [3.892, 2.138, 5.821], [4.679, 3.568, 7.833], [0.535, 7.675, 8.179], [0.061, 2.708, 6.37], [7.863, 3.73, 11.683], [7.195, 4.681, 5.872], [7.486, 8.92, 6.459], [1.434, 8.998, 8.423], [0.747, 5.16, 5.359], [6.99, 6.342, 11.45], [3.81, 9.864, 5.999], [10.438, 7.041, 9.532], [7.816, 0.994, 11.037], [2.388, 7.671, 14.37], [3.138, 1.574, 12.31], [7.202, 4.192, 7.41], [10.064, 4.243, 6.021], [5.318, 8.19, 10.262], [3.337, 5.565, 11.139], [5.148, 2.332, 8.762], [7.341, 6.294, 5.811], [0.371, 0.977, 8.626], [4.16, 2.497, 11.474], [2.145, 0.177, 10.356], [2.702, 7.331, 5.487], [9.688, 4.899, 7.472], [8.979, 2.593, 8.446], [5.714, 4.137, 5.394], [1.733, 5.606, 10.817], [3.795, 4.053, 11.48], [8.25, 5.079, 9.567], [9.943, 1.676, 7.494], [3.6, 6.356, 12.541], [5.21, 1.019, 7.775], [0.798, 7.849, 11.834], [10.419, 0.959, 23.165], [10.184, 2.297, 18.792], [2.016, 1.776, 17.995], [1.67, 3.352, 21.149], [3.422, 4.77, 21.63], [1.669, 2.107, 22.737], [8.675, 7.352, 22.74], [10.474, 5.983, 17.859], [6.922, 4.771, 21.63], [8.567, 3.585, 18.918], [8.707, 10.398, 17.969], [8.774, 8.631, 19.02], [8.841, 4.855, 17.446], [3.444, 0.33, 17.745], [4.712, 4.087, 17.237], [8.681, 8.601, 21.158], [7.207, 2.338, 18.158], [1.671, 5.88, 21.35], [10.422, 10.016, 21.643], [1.673, 8.602, 21.157], [1.54, 3.393, 19.043], [10.457, 7.32, 19.356], [10.425, 8.648, 23.12], [3.421, 8.65, 23.113], [8.671, 2.105, 22.735], [3.419, 3.402, 23.105], [1.608, 4.569, 17.442], [7.245, 7.172, 16.622], [10.42, 3.401, 23.11], [5.17, 0.632, 21.346], [10.603, 9.848, 19.491], [3.672, 5.529, 15.304], [5.006, 9.548, 17.534], [3.483, 7.154, 19.115], [5.282, 8.21, 19.01], [3.531, 5.822, 17.444], [5.173, 5.884, 21.342], [0.2, 2.676, 15.344], [6.918, 3.401, 23.101], [3.424, 4.324, 19.424], [3.419, 10.018, 21.639], [6.717, 0.324, 17.595], [3.426, 6.207, 23.158], [6.857, 4.515, 19.552], [8.673, 0.628, 21.351], [7.162, 9.109, 16.274], [8.789, 1.768, 14.291], [1.684, 7.057, 17.323], [3.42, 0.962, 23.161], [7.191, 7.379, 18.811], [1.668, 0.63, 21.352], [5.168, 3.358, 21.147], [6.92, 10.019, 21.639], [4.896, 1.42, 18.594], [6.922, 6.208, 23.158], [1.663, 9.715, 17.438], [8.676, 3.352, 21.149], [8.673, 5.881, 21.346], [10.605, 0.614, 17.813], [5.313, 3.31, 18.958], [5.169, 2.108, 22.731], [5.174, 7.354, 22.737], [10.421, 6.206, 23.163], [10.422, 4.767, 21.635], [10.458, 4.684, 19.517], [1.672, 7.353, 22.741], [6.075, 1.258, 15.852], [6.924, 8.65, 23.11], [3.317, 9.74, 19.528], [5.172, 8.606, 21.154], [6.918, 0.961, 23.159], [1.762, 8.353, 19.034], [0.481, 8.58, 15.439], [3.707, 9.066, 12.908], [10.176, 3.642, 13.193], [9.572, 9.021, 13.461], [10.145, 0.445, 15.842], [6.002, 8.446, 12.82], [4.911, 0.803, 15.193], [7.432, 10.155, 14.085], [6.214, 3.945, 15.314], [9.839, 1.641, 15.132], [4.995, 10.696, 14.026], [2.428, 3.216, 15.506], [3.693, 1.058, 15.84], [7.267, 5.952, 15.166], [6.813, 9.774, 19.489], [5.263, 6.868, 17.325], [9.285, 7.564, 17.138]]}, "run_times": ["melt and quench of 2 cells with the learned potential PET-MAD, 64 runs (161 atoms): 2,542 to 6,473 s each on 4 vCPUs (AMD EPYC, Intel Xeon).", "r²SCAN relaxation, 127 runs (161 atoms): 115 to 875 s each on 16 vCPUs (AMD EPYC, Intel Xeon).", "HSE06 single point, 4 runs (161 atoms): 391 to 465 s each on 16 vCPUs (AMD EPYC)."]}